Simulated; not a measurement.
{"step": "Si–H + H′₂ → Si–H′ + HH′", "site": "a dangling bond on Si, backed by two Ge and one O", "place": "0.4 Å into the Si₀.₇₅Ge₀.₂₅ from interface 4, the lower (001) face of Si₀.₇₅Ge₀.₂₅ under SiO₂", "stack": "HfO₂/SiO₂ on Si₀.₇₅Ge₀.₂₅(001)", "series": ["a molecule that takes the H off one passivated site (at H114, a dangling bond on Si, backed by two Ge and one O) in a stack of HfO₂/SiO₂ on Si₀.₇₅Ge₀.₂₅(001), by the molecule", "the step X–H + H′₂ → X–H′ + HH′ (X is the site's own atom), at the dangling bonds in a stack of HfO₂/SiO₂ on Si₀.₇₅Ge₀.₂₅(001)", "X–H + H′₂ → X–H′ + HH′ (X is the site's own atom), at the dangling bond that H114 leaves in a stack of HfO₂/SiO₂ on Si(001), and in stacks of the same bonding, by the channel's share of Ge"], "model": "The clean cell has 289 atoms and is 10.9 × 10.9 Å in the plane. It repeats 16 Å of Si₀.₇₅Ge₀.₂₅, 6 Å of amorphous SiO₂, 10 Å of amorphous HfO₂ and 6 Å of amorphous SiO₂, with no vacuum. The cell is a periodic stack of 16 Å of Si₀.₇₅Ge₀.₂₅(001), at Si's r²SCAN lattice in the plane, and 10 Å of amorphous HfO₂, of about 9.5 g/cm³, with 6 Å of amorphous SiO₂ between them on each side. The alloy is ordered, and its outermost plane on each face is all Si. The channel's two faces have 24 Si–O and 4 Si–H bonds, and 2 Si–Si between their own atoms. The film has just enough oxygen to close every shell. The learned potentials NEP89 and PET-MAD melted the film and cooled it over about 160 ps, with restraints that kept the faces' chosen bonds, the layers and a small dipole, and kept it from crystallising. It was chosen from several such quenches for a clean gap and a weak field in the channel, in r²SCAN, as HfO₂/SiO₂ on Si(001), whose elements were then changed. r²SCAN made and undid 12 defects in it, to let it settle, and relaxed its atoms and its period. A real interface has many local structures, and this is only one model.", "method": "Plane-wave PAW DFT in our DFT code, with waves that fade out about a cutoff of 510 eV and end at 561, the one k-point (¼, ¼, ¼) and 0.01 eV of Gaussian smearing. A model of springs sketched routes for this step, with its possible partners and the sides from which they meet. A learned potential followed those, and proposed 3 routes. The meta-GGA r²SCAN took a single point at each one's top, and relaxed the ends of the lowest 2, with all atoms free in a fixed lattice. It ran a climbing-image nudged elastic band of five inner images on 1 of them. The screened hybrid HSE06 then relaxed that route's ends and band again. The values in the double range-separated hybrid HISS are single points on HSE06's structures. The values in r²SCAN+rVV10 and the GGA RPBE are single points on r²SCAN's structures. The periodic images of each stage's fitted dipole are removed by this study's own model of layered dielectrics. Every functional's start, top and end were solved with a search for lower electronic states. This is one step at one site of one model, and another mechanism can be lower. The energies have no vibrations, tunnelling or temperature.", "known_errors": "Against 10 measured activation energies of H₂'s reaction with dangling bonds and of the H's loss, with zero-point terms, HSE06 was 0.35 eV off on average (16% of their size). That missed our marks, but beat predicting no change between like cases. The others' mean misses were: HISS 0.36 eV (17%), r²SCAN 0.39 eV (18%). At the Si and Ge of a channel, its barriers counted from H₂ in the gas were on average 0.33 eV too low (21%), and its energies to free an H atom 0.48 eV too high (18%). Some of the measured barriers count from H₂ dissolved in the oxide, which could move that first error by 0.1 eV (6%) either way. Those are all in Si, SiGe, SiC or SiO₂, and no other material's, passivant's or step's energy was checked. In 162 cases drawn at random, a wider search from another seed found a top over 0.1 eV lower in r²SCAN for 11, by up to 1.05 eV (65% of its barrier). In 124 cases, VASP's r²SCAN barrier on the same structures differed by 0.01 eV on average (0.9%).", "notes": ["In r²SCAN another route's start, with the reactants placed otherwise, lies 0.68 eV under this one's, so the barrier from there is that much higher."], "conventions": "The reaction energy is the end's less the start's. Each is this route's own local minimum, with the reactants or the products side by side, and their lowest form can lie well under it. Atoms keep their numbers in the clean stack, but for added ones and the site's own H, which follow those, and z runs across the layers. Each near atom is given in one periodic image, so a bond may cross the cell's edge. An IAO charge is an atom's charge in our DFT code's intrinsic atomic orbitals.", "bonds_in_HSE06": {"broken": ["Si4–H290", "H291–H292"], "formed": ["Si4–H291", "Hf266–H290", "H290–H292"]}, "barrier_eV": {"HSE06": 1.71, "HISS": 1.86, "r²SCAN": 1.66, "r²SCAN+rVV10": 1.66, "RPBE": 1.61}, "reverse_barrier_eV": {"HSE06": 2.34, "HISS": 2.5, "r²SCAN": 2.34, "r²SCAN+rVV10": 2.34, "RPBE": 2.32}, "reaction_energy_eV": {"HSE06": -0.62, "HISS": -0.64, "r²SCAN": -0.68, "r²SCAN+rVV10": -0.69, "RPBE": -0.71}, "eV over the neutral passivated site alone and H₂ in the gas": {"start": {"HSE06": 0.52, "HISS": 0.49, "r²SCAN": 0.51, "r²SCAN+rVV10": 0.41, "RPBE": 0.81}, "top": {"HSE06": 2.23, "HISS": 2.36, "r²SCAN": 2.17, "r²SCAN+rVV10": 2.07, "RPBE": 2.42}, "end": {"HSE06": -0.1, "HISS": -0.14, "r²SCAN": -0.17, "r²SCAN+rVV10": -0.27, "RPBE": 0.1}}, "agreement_of_the_functionals": {"spread_of_the_barrier": "0.25 eV, or 15% of HSE06's barrier", "all_give_the_reaction_energy_one_sign": true}, "paths": {"HSE06": {"distance_along_it_angstrom": [0.0, 0.94, 1.8, 2.89, 4.03, 5.09, 6.19], "uncorrected_energy_eV": [0.0, 0.25, 1.71, 0.51, -0.15, -0.49, -0.62], "lengths_angstrom": {"Si4–H290": [1.49, 1.49, 1.71, 2.52, 2.96, 3.14, 3.59], "Si4–H291": [2.34, 2.11, 1.66, 1.5, 1.48, 1.48, 1.49], "Hf266–H290": [4.51, 4.23, 4.26, 3.77, 3.18, 2.82, 2.47], "H290–H292": [2.02, 1.74, 0.98, 0.75, 0.74, 0.75, 0.75], "H291–H292": [0.75, 0.76, 1.17, 1.74, 1.95, 2.38, 2.93]}}, "r²SCAN": {"distance_along_it_angstrom": [0.0, 0.93, 1.8, 2.93, 3.95, 5.1, 6.18], "uncorrected_energy_eV": [0.0, 0.26, 1.66, 0.43, -0.16, -0.54, -0.68], "lengths_angstrom": {"Si4–H290": [1.48, 1.49, 1.72, 2.57, 2.94, 3.15, 3.62], "Si4–H291": [2.35, 2.11, 1.66, 1.5, 1.48, 1.48, 1.49], "Hf266–H290": [4.49, 4.22, 4.24, 3.72, 3.21, 2.81, 2.46], "H290–H292": [2.02, 1.73, 0.98, 0.75, 0.74, 0.75, 0.75], "H291–H292": [0.75, 0.75, 1.17, 1.75, 1.97, 2.41, 2.97]}}}, "hydrogen's_vibrations_in_r²SCAN": {"moving_atoms_with_all_others_held": ["H290", "H291", "H292"], "harmonic_modes_per_cm": {"start": [250, 343, 441, 598, 605, 678, 912, 2144, 4272], "top": ["1233i", 273, 627, 632, 1132, 1153, 1594, 1906, 2042], "end": [249, 264, 327, 429, 636, 743, 759, 2148, 4252]}, "zero_point_energy_to_add_eV": {"barrier": {"H": -0.055, "D": -0.039}, "reverse_barrier": {"H": -0.028, "D": -0.02}, "reaction_energy": {"H": -0.027, "D": -0.019}}}, "rates": {"about": "Estimates as (kT/h) exp(−barrier/kT), with any zero-point term above, and with no entropy or tunnelling. They are for atoms that already lie as at that end, so the supply of a reactant isn't in them. A barrier under 0.15 eV has none, nor has a path with no top between its ends, or an end that is held or that lies over a dip. The isotope ratio is from the harmonic partition functions of the modes above. An error of 0.1 eV is a factor of 18 at 125 °C, and of 6 at 400 °C.", "forward at 125 °C": {"log10_per_second": {"HSE06": -8.0, "HISS": -9.9, "r²SCAN": -7.4, "r²SCAN+rVV10": -7.4, "RPBE": -6.8}, "spread_in_decades": 3.1, "rate_over_that_with_D_for_every_moving_H": 2.5}, "forward at 400 °C": {"log10_per_second": {"HSE06": 0.8, "HISS": -0.4, "r²SCAN": 1.1, "r²SCAN+rVV10": 1.1, "RPBE": 1.5}, "spread_in_decades": 1.9, "rate_over_that_with_D_for_every_moving_H": 2.2}, "reverse at 125 °C": {"log10_per_second": {"HSE06": -16.3, "HISS": -18.4, "r²SCAN": -16.3, "r²SCAN+rVV10": -16.3, "RPBE": -16.1}, "spread_in_decades": 2.3, "rate_over_that_with_D_for_every_moving_H": 2.2}, "reverse at 400 °C": {"log10_per_second": {"HSE06": -4.2, "HISS": -5.4, "r²SCAN": -4.2, "r²SCAN+rVV10": -4.2, "RPBE": -4.0}, "spread_in_decades": 1.4, "rate_over_that_with_D_for_every_moving_H": 2.1}}, "electrons_in_HSE06": {"gap of Si₀.₇₅Ge₀.₂₅, eV": 0.91, "start": {"iao_charges": {"H290": -0.12, "H291": -0.02, "H292": 0.05, "Si4": 0.73}}, "top": {"iao_charges": {"H290": -0.07, "H291": -0.19, "H292": 0.15, "Si4": 0.76}}, "end": {"iao_charges": {"H290": 0.03, "H291": -0.12, "H292": 0.03, "Si4": 0.73}}}, "ends_in_HSE06": {"start": [{"atom": "H290", "bonds_angstrom": {"Si4": 1.485}}, {"atom": "H291", "bonds_angstrom": {"H292": 0.751}}, {"atom": "H292", "bonds_angstrom": {"H291": 0.751}}, {"atom": "Si4", "bonds_angstrom": {"H290": 1.485, "O110": 1.625, "Ge10": 2.37, "Ge15": 2.381}, "bond_angles_degrees": [102.8, 105.5, 105.7, 110.1, 114.6, 116.7]}], "end": [{"atom": "H290", "bonds_angstrom": {"H292": 0.755, "Hf266": 2.472}, "bond_angles_degrees": [86.5]}, {"atom": "H291", "bonds_angstrom": {"Si4": 1.486}}, {"atom": "H292", "bonds_angstrom": {"H290": 0.755}}, {"atom": "Si4", "bonds_angstrom": {"H291": 1.486, "O110": 1.632, "Ge10": 2.355, "Ge15": 2.362}, "bond_angles_degrees": [103.9, 105.5, 108.8, 111.9, 112.1, 114.0]}]}, "near_atoms_in_HSE06_angstrom": {"start": {"H292": [0.75, 0.65, 0.86], "H290": [-0.46, -0.44, -0.33], "H291": [0.56, 0.71, 1.59], "Si4": [-1.01, -0.91, 0.97], "O115": [2.14, 1.87, -0.23], "O110": [-2.16, -1.99, 0.59], "O152": [0.16, 2.6, -1.76], "Ge15": [0.55, -2.08, 2.34], "Ge10": [-2.19, 0.68, 2.27], "Si185": [1.77, 2.3, -1.73], "O199": [2.22, 1.12, -2.73], "Si5": [2.54, 2.5, 1.23], "O108": [3.28, -2.08, 0.87], "O109": [-2.15, 3.39, 0.83], "Si13": [0.68, 3.43, 2.35], "O155": [-2.63, -2.28, -2.44], "Si18": [-0.72, 2.02, 3.66], "Ge23": [2.0, -0.64, 3.68], "Si14": [3.51, 0.71, 2.37], "Si3": [-3.08, -3.25, 1.05], "O192": [0.45, -2.27, -4.52], "Si211": [2.36, 1.28, -4.36], "Hf266": [-2.0, -1.91, -4.3], "Si19": [-3.5, -0.73, 3.7], "O134": [1.41, 0.1, -4.95], "Si29": [0.6, 0.68, 5.09], "Si20": [-0.69, -3.45, 3.84], "O267": [-1.8, 2.15, -4.4], "O187": [-2.84, -0.02, -4.57], "Si224": [-3.31, 1.51, -4.29], "Si166": [1.66, -1.45, -5.33], "O219": [-1.64, -1.37, -6.37]}, "top, those over 0.1 Å from the start": {"H292": [0.0, 0.0, 0.0], "H290": [-0.58, -0.57, -0.54], "H291": [0.32, 0.37, 1.07], "Si4": [-0.87, -0.79, 1.13], "O110": [-2.02, -1.89, 0.67], "Si3": [-2.98, -3.15, 1.05]}, "end, those over 0.1 Å from the start": {"H292": [-0.44, -0.27, -3.09], "H290": [-0.89, -0.52, -2.54], "H291": [-0.28, -0.27, -0.16], "Si4": [-0.94, -0.85, 1.03], "O115": [2.05, 1.81, -0.21], "O110": [-2.05, -1.94, 0.55], "Si3": [-3.0, -3.18, 1.03]}}, "run_times": ["r²SCAN relaxation in our DFT code (289 atoms): 197 s on 16 vCPUs (AMD EPYC).", "r²SCAN single point with a search for lower states in our DFT code, 4 runs (289 to 291 atoms): 242 to 506 s each on 32 vCPUs (AMD EPYC, Intel Xeon).", "sketches of the reaction's routes from a model of springs: 4 s on 2 vCPUs (AMD EPYC).", "searches for saddles and their ends with a learned potential, and not DFT (291 atoms): 31 s on one shared H100.", "r²SCAN single point in our DFT code, 3 runs (291 atoms): 164 to 253 s each on 16 vCPUs (AMD EPYC 9755, Intel Xeon 6975P-C).", "r²SCAN relaxation of a reaction's end in our DFT code, 4 runs (291 atoms): 241 to 1,029 s each on 16 vCPUs (Intel Xeon).", "r²SCAN elastic band in our DFT code (291 atoms): 1,822 s on 32 vCPUs (Intel Xeon).", "HSE06 relaxation in our DFT code (289 atoms): 642 s on 32 vCPUs (AMD EPYC).", "HSE06 single point with a search for lower states in our DFT code (289 atoms): 87 s on one H200.", "HSE06 relaxation of a reaction's end in our DFT code, 2 runs (291 atoms): 392 to 996 s each on 32 vCPUs (AMD EPYC, AMD EPYC 9755).", "HSE06 elastic band in our DFT code (291 atoms): 200 s on one H100.", "HSE06 single point with a search for lower states in our DFT code, 3 runs (291 atoms): 79 to 88 s each on one H100.", "HISS single point with a search for lower states in our DFT code, 4 runs (289 to 291 atoms): 104 to 108 s each on one H100.", "RPBE single point with a search for lower states in our DFT code, 4 runs (289 to 291 atoms): 91 to 224 s each on 32 vCPUs (AMD EPYC, Intel Xeon).", "r²SCAN+rVV10 single point with a search for lower states in our DFT code, 4 runs (289 to 291 atoms): 119 to 364 s each on 32 vCPUs (AMD EPYC, Intel Xeon).", "r²SCAN displacements of hydrogen in our DFT code, 3 runs (291 atoms): 1,634 to 1,875 s each on 16 vCPUs (Intel Xeon)."]}